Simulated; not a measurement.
{"formula": "LaCoTeO6", "space_group": "P312", "property": "effective masses", "method": {"name": "r²SCAN+U without spin–orbit coupling or phonons, as the bare bands' conductivity masses, averaged over each edge's carriers at 300 K", "program": "The DFT code and BoltzTraP2 26.3.1", "known_error": "We have no test on bands as narrow as its electrons' and holes', whose masses depend strongly on the functional and the U, and whose real carriers often hop as small polarons."}, "notes": ["A carrier's mass is the harmonic mean over directions.", "The distance to the next band is the least at one k-point, among the states within 0.1 eV of the edge.", "Coordinates of k are in the reciprocal axes of the conventional cell.", "The remaining notes are on the crystal's structure and ground state.", "In a compound of low-spin Fe, Co or Ni without moments, the gap in r²SCAN+U can be too wide as well as too narrow."], "structure": {"cell": {"a": 5.055, "c": 5.265}, "sites": [["La", "1a", 0, 0, 0], ["Co", "1d", "1/3", "2/3", 0.5], ["Te", "1f", "2/3", "1/3", 0.5], ["O", "6l", 0.0017, 0.3734, 0.7042]], "relaxed_in": "r²SCAN+U (U = 2.3 eV on Co)", "starting_structure": "a calculated one from the Alexandria database"}, "values": {"electron_mass_mₑ": 4.1, "electron_masses_by_direction_mₑ": {"in the ab plane": 3.1, "along c": 13}, "electron_density_of_states_mass_mₑ": 8.5, "effective_density_of_conduction_states_at_300_K_per_cm3": 6.2e+20, "conduction_bottom_at": "near k = (0.67, −0.33, 0.22)", "distance_to_the_next_conduction_band_eV": 0.17, "hole_mass_mₑ": 4.6, "hole_masses_by_direction_mₑ": {"in the ab plane": 5.2, "along c": 3.7}, "hole_density_of_states_mass_mₑ": 6.4, "effective_density_of_valence_states_at_300_K_per_cm3": 4.1e+20, "valence_top_at": "near k = (0.33, 0.33, 0.02)", "distance_to_the_next_valence_band_eV": 0.08}, "ground_state": {"method": "r²SCAN+U", "program": "dft", "energy_above_hull_meV_per_atom": 0, "magnetic_order": "none"}, "notes_on_the_results": {"notes": ["The conduction band comes within 0.02 eV of its bottom at a point near k = (0.33, 0.33, 0.02) too."]}, "run_times": {"this_property": ["r²SCAN+U single point with band energies, 2 runs (9 atoms, 448 k-points): 13 s (bands at 2 k-points) and 23 s (bands at 65 k-points) on 4 vCPUs (AMD EPYC).", "r²SCAN+U single point with band energies, 3 runs (9 atoms, 448 k-points): from 13 s (bands at 200 k-points) to 20 s (bands at 320 k-points) on 16 vCPUs (AMD EPYC), summing to 50 s.", "BoltzTraP2, band interpolation and Boltzmann transport (9 atoms, 5 bands, 237 irreducible k-points): 6 s on 4 vCPUs (Intel Xeon).", "Together these used 16 vCPU-minutes."]}}